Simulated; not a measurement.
{"formula": "CuScSb2S5", "space_group": "Cmc2_1", "property": "Mössbauer parameters", "of": {"nucleus": "121Sb"}, "method": {"name": "r²SCAN+rVV10", "program": "dft", "known_error": "In our tests its isomer shifts missed 16 measured ones by 0.5 mm/s on average, and its quadrupole couplings missed 83 measured ones of various elements, three of them Sb's, by 10% in the median."}, "notes": ["The parameters are for atoms at rest. Velocities are for the γ ray of 37.13 keV. The coupling is eQVzz, for the ground level's tabulated quadrupole moment Q of −543 mb (Stone, IAEA, INDC(NDS)-0833, 2021). A site's number counts its element's sites in the structure's order.", "The isomer shift is against InSb, from the density at the nucleus by a straight line that is fitted to the measured shifts of 16 sites. In our tests that line put InSb itself at +0.47 mm/s, and not at zero. How well it ranks similar crystals hasn't been tested.", "Spin–orbit coupling is left out, which can move the gradients at and beside Sb. In our tests it moved some heavy elements' by next to nothing, and Bi's in Bi₂Se₃ by over half.", "The remaining notes are on the crystal's structure and ground state.", "r²SCAN+rVV10 puts Cu's and Ag's filled d levels too high, so such a compound's gap is typically 0.6 to 1.1 eV too narrow, and can close."], "values": {"sites": {"Sb1": {"isomer_shift_mm_per_s": -5.98, "quadrupole_coupling_mm_per_s": 8.76, "Vzz_1e21_V_per_m2": -20.0, "asymmetry": 0.15, "Vzz_axis": "at 31° to its shortest bond (to S)"}, "Sb2": {"isomer_shift_mm_per_s": -5.4, "quadrupole_coupling_mm_per_s": 9.24, "Vzz_1e21_V_per_m2": -21.1, "asymmetry": 0.33, "Vzz_axis": "at 38° to its shortest bond (to S)"}}, "mean_isomer_shift_mm_per_s": -5.69}, "structure": {"cell": {"a": 3.777, "b": 17.925, "c": 11.718}, "sites": [["Cu", "4a", 0, 0.0737, 0], ["Sc", "4a", 0, 0.2997, 0.4495], ["Sb", "4a", 0, 0.3491, 0.7845], ["Sb", "4a", 0, 0.4123, 0.1866], ["S", "4a", 0, 0.0058, 0.163], ["S", "4a", 0, 0.1524, 0.4346], ["S", "4a", 0, 0.189, 0.0922], ["S", "4a", 0, 0.2115, 0.795], ["S", "4a", 0, 0.4412, 0.395]], "relaxed_in": "r²SCAN+rVV10", "starting_structure": "a calculated one from the Alexandria database"}, "ground_state": {"method": "r²SCAN+rVV10", "program": "dft", "energy_above_hull_meV_per_atom": 16, "magnetic_order": "none"}, "notes_on_the_results": {"notes": ["By Löwdin's projections, Sb1's valence shell holds 1.86 s and 2.34 p electrons, of which the p orbital along the axis of Vzz holds 0.89 electrons, and the two across it 0.72 each on average; Sb2's valence shell holds 1.85 s and 2.39 p electrons, of which the p orbital along the axis of Vzz holds 0.92 electrons, and the two across it 0.73 each on average. These counts move charge from anions to cations, so they compare only between sites with like neighbours, and to about 0.03 electron. In our tests an imbalance of under 0.2 electron followed the gradient poorly. In a few test crystals an s electron was worth about −19 mm/s of shift, and a p electron +1."]}, "run_times": {"this_property": ["r²SCAN+rVV10 single point with electric field gradients (18 atoms, 120 k-points): 15 s on 16 vCPUs (AMD EPYC).", "r²SCAN+rVV10 single point (18 atoms, 120 k-points): 27 s on 16 vCPUs (AMD EPYC).", "Together these used 11 vCPU-minutes."]}}